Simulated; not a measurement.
{"formula": "Fe3Co", "space_group": "C2/m", "property": "plasma frequency and Fermi velocity", "method": {"name": "r²SCAN", "program": "The DFT code and BoltzTraP2 26.3.1", "known_error": "In our tests on 28 metals, its plasma frequencies missed the measured ones by 13% in the median and were mostly too high, most of all in the magnets Fe and FeSn, at 1.7 and 2.6 times the measured."}, "notes": ["BoltzTraP2 interpolated the bands from 13208 irreducible k-points. The sums over the Fermi surface are at 300 K, without spin–orbit coupling. The plasma frequency is Drude's, unscreened. All electrons are taken to have one mean free path λ, which isn't calculated. Correlations that make electrons heavier are left out.", "These are the figures of the magnetic order that is given, and can change much with that order.", "The remaining notes are on the crystal's structure and ground state.", "r²SCAN puts the magnetic metals Cr, Fe and Co too low in energy beside many of their compounds, so one that has been made can seem unstable, most of all where that element is among its competing phases.", "r²SCAN can give a metal moments that are too large, or that the real one lacks, and can choose the wrong order."], "caution": "The crystal's structure or ground state is in some doubt; see the notes after the results.", "structure": {"cell": {"a": 8.516, "b": 4.018, "c": 5.696, "beta": 109.65}, "sites": [["Fe", "2a", 0, 0, 0], ["Fe", "2c", 0, 0, 0.5], ["Fe", "4i", 0.2501, 0, 0.3704], ["Fe", "4i", 0.4978, 0, 0.753], ["Co", "4i", 0.2496, 0, 0.875]], "relaxed_in": "r²SCAN", "starting_structure": "a calculated one from the Alexandria database"}, "values": {"plasma_frequency_eV": 6.02, "rms_fermi_velocity_1e5_m_per_s": 6.85, "resistivity_times_mean_free_path_1e-16_ohm_m2": 11.2, "lowest_plasma_frequency_eV": 5.64, "highest_plasma_frequency_eV": 6.27, "resistivity_times_mean_free_path_along_best_axis_1e-16_ohm_m2": 10.3, "resistivity_times_mean_free_path_along_worst_axis_1e-16_ohm_m2": 12.7, "spin_polarisation_of_current_percent": 65}, "ground_state": {"method": "r²SCAN", "program": "dft", "energy_above_hull_meV_per_atom": 29, "magnetic_order": "ferromagnetic"}, "notes_on_the_results": {"notes": ["The plasma frequency is 6.27 eV along b, 6.14 at 6° from [10−1] and 5.64 at 18° from [101], with a root mean square of 6.02.", "The resistivity times λ is 10.3 × 10⁻¹⁶ Ω m² along b, 10.7 at 12° from [10−1] and 12.7 at 11° from [101], with a harmonic mean of 11.2.", "The mean plasma frequency is 5.47 eV for the majority spin and 2.52 eV for the minority spin, which add in squares. In these sums the two spins have 0.12 and 0.22 states per eV and atom, with root-mean-square velocities of 10.3 and 3.60 × 10⁵ m/s. With one relaxation time, the current's spin polarisation is 65%, in favour of the majority spin.", "The remaining notes are on the crystal's structure and ground state.", "Another structure of this formula, one from the Materials Project in space group P4/mmm, lies 23 meV per atom below the crystal."]}, "run_times": {"this_property": ["r²SCAN single point with band energies, 53 runs (8 atoms, 972 k-points, spin-polarised): from 24 s (bands at 441 k-points) to 37 s (bands at 425 k-points) on 16 vCPUs, summing to 25 min.", "BoltzTraP2, band interpolation and Boltzmann transport, 3 runs (8 atoms, 12 bands): from 20 s (239 irreducible k-points) to 34 s (1,690 irreducible k-points) on 4 vCPUs (Intel Xeon), summing to 78 s.", "BoltzTraP2, band interpolation and Boltzmann transport, 2 runs (8 atoms): 2.2 min (11 bands, 5,096 irreducible k-points) and 7.4 min (12 bands, 13,208 irreducible k-points) on 32 vCPUs (AMD EPYC).", "Together these used 12 vCPU-hours."]}}